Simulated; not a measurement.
{"reaction": "Zr(CH2SiMe3)(NMe2)3 → Zr(NMe2)3 + CH2SiMe3", "what": "Loss of CH2SiMe3 from tris(dimethylamido)(trimethylsilylmethyl)zirconium as a radical, in the gas", "ligands": {"CH2SiMe3": "trimethylsilylmethyl", "NMe2": "dimethylamido"}, "about": "Each species is calculated as one uncharged molecule in vacuum, in its lowest form found, whatever its form in a real solid, liquid or vapour. Molecules are chosen to fill series, and some have never been made.", "series": ["Loss of CH2SiMe3 from M(CH2SiMe3)(NMe2)3 as a radical, in the gas", "Loss of X from Zr(NMe2)3X as a radical, in the gas"], "method": {"program": "The DFT code, in Gaussian basis sets, with all electrons and scalar relativity (X2C).", "structures": "Shapes, conformers and spins were searched with the learned potential OrbMol-v2. The lowest few of each spin were then relaxed in PBE0-D3(BJ), which also gave the harmonic vibrations. That used x2c-TZVPPall on C and H, and the energies' basis on other atoms.", "energies": "Single points on those structures, each with a search for lower electronic states, in x2c-TZVPPall (quadruple zeta from K on) with added diffuse functions, and with no counterpoise correction. Open shells are unrestricted, and so is a singlet where that lowers it. Each species has the spin that is lowest in ωB97M-V, which is the main method. ωB97M(2) is a double hybrid. Its second-order term can fail badly for a partly filled d shell, above all in the first row.", "CCSD(T)": "On restricted Hartree–Fock orbitals, in x2c-TZVPPall, plus MP2's change on going to x2c-QZVPPall with added diffuse functions. Hf to Hg instead have cc-pwCVTZ-PP and cc-pwCVQZ-PP, with core potentials. The valence is correlated, with any shells just under it, and the rest is frozen. It isn't extrapolated to a complete basis.", "thermal_terms": "An ideal gas at 1 bar, of rigid rotors with PBE0-D3(BJ)'s unscaled harmonic vibrations. The entropy of modes under about 100 cm⁻¹ is damped by Grimme's formula. Only one conformer counts, so entropies and free energies of floppy molecules are rough. All the methods share these terms, and the spin–orbit shift.", "charges_and_bond_orders": "Intrinsic charges and spin populations come from the DFT code's own form of intrinsic atomic orbitals, and bond orders are Wiberg–Mayer indices in similar orbitals.", "spin_orbit_coupling": "Its shift is that of self-consistent two-component PBE0, in a triple-zeta basis with spin–orbit core potentials on heavy atoms. A light degenerate radical has its first-order lowering instead, and a free F, Cl or Br atom has its hydride's shift plus that lowering (an atom's from the DFT code's built-in PBE atom)."}, "check_against_measurements": "This reaction counts as unchecked, as the check had too few cases like it. On 30 measured transition metals' bond enthalpies (nearly all to F, Cl or methyl, and none of them to Zr or Hf), ωB97M-V is off by a mean of 18 kJ/mol (4.8%), and passes the marks that were set beforehand.", "check_of_the_search": "Of 139 random reactions that were searched again, with 2.5 times the effort and other random starts, 0 of 263 species and 2 of 32 saddles came out over 4 kJ/mol lower. The largest fall in a barrier was 41 kJ/mol (13%). The reaction enthalpies moved by a mean of 0.1 kJ/mol (0.04%). That leaves out 1 whose repeat hadn't ended.", "products_less_reactants": {"enthalpy_at_298_K_kJ_per_mol": {"ωB97M-V": 327.7, "PBE0-D3(BJ)": 311.9, "r²SCAN-D4": 296.4, "ωB97M(2)": 325.4, "CCSD(T)": 323.2}, "agreement": "The 5 values agree on its sign. They span 31 kJ/mol, or 10% of ωB97M-V's.", "its_parts_kJ_per_mol": {"ωB97M-V electronic energy": 334.4, "spin–orbit shift": 0.0, "PBE0-D3(BJ) zero-point energy": -8.0, "heating to 298 K": 1.3}, "PBE0-D3(BJ)_entropy_at_298_K_J_per_mol_K": 204, "ωB97M-V_Gibbs_energy_at_1_bar_kJ_per_mol": {"298 K": 267, "500 K": 224, "700 K": 181}, "D3(BJ)_dispersion's_part_of_PBE0's_value_kJ_per_mol": 30.1}, "the_broken_bond_in_PBE0-D3(BJ)": {"ligand": "CH2SiMe3", "distances_Å": {"Zr–C": 2.268}, "bond_order": 0.74, "relaxed_force_constant_N_per_m": 156, "ligand's_intrinsic_charge_e": -0.47, "ligand's_Bader_charge_e": -0.62, "electronic_energy_to_part_the_unrelaxed_fragments_kJ_per_mol": 377, "their_relaxation_afterwards_kJ_per_mol": {"the rest": -14, "the ligand": -44}}, "ceilings_on_the_rate": {"method": "A rough ceiling, as no path was searched: the equilibrium constant, times the rate at which the two products would rejoin if every collision of hard spheres 5 Å across did so, and at most kT/h. A barrier to rejoining, a change of spin or the need to line up makes the real rate lower, perhaps by powers of ten. It's the forward rate alone, in the high-pressure limit, so a small molecule at a reactor's pressure can be far slower, and a surface far faster. The rates aren't checked against measurements, and an error of 10 kJ/mol changes one 8-fold at 300 °C. The methods share their entropies, whose error can be tenfold too, and isn't in the spread.", "200 °C": {"log10_of_the_rate_per_s": {"ωB97M-V": -15.6, "PBE0-D3(BJ)": -13.9, "r²SCAN-D4": -12.2, "ωB97M(2)": -15.4, "CCSD(T)": -15.2}, "spread_across_methods_in_powers_of_ten": 3.5, "in_ωB97M-V": {"set_by": "the products' parting", "ΔH_kJ_per_mol": 326, "log10_of_the_prefactor_of_exp(−ΔH/RT)_per_s": 20.3}}, "300 °C": {"log10_of_the_rate_per_s": {"ωB97M-V": -9.3, "PBE0-D3(BJ)": -7.9, "r²SCAN-D4": -6.5, "ωB97M(2)": -9.1, "CCSD(T)": -8.9}, "spread_across_methods_in_powers_of_ten": 2.9, "in_ωB97M-V": {"set_by": "the products' parting", "ΔH_kJ_per_mol": 325, "log10_of_the_prefactor_of_exp(−ΔH/RT)_per_s": 20.3}}, "400 °C": {"log10_of_the_rate_per_s": {"ωB97M-V": -4.9, "PBE0-D3(BJ)": -3.6, "r²SCAN-D4": -2.4, "ωB97M(2)": -4.7, "CCSD(T)": -4.5}, "spread_across_methods_in_powers_of_ten": 2.4, "in_ωB97M-V": {"set_by": "the products' parting", "ΔH_kJ_per_mol": 323, "log10_of_the_prefactor_of_exp(−ΔH/RT)_per_s": 20.2}}}, "species": [{"species": "Zr(CH2SiMe3)(NMe2)3", "name": "tris(dimethylamido)(trimethylsilylmethyl)zirconium", "formula": "C10H29N3SiZr", "spin": "singlet", "starts_relaxed": {"by the learned potential": 40, "by DFT, until clearly higher": 2}, "in_PBE0-D3(BJ)": {"bonds_to_the_centre": [{"ligand": "CH2SiMe3", "count": 1, "distances_Å": {"Zr–C": 2.268}, "bond_order": 0.74, "relaxed_force_constant_N_per_m": 156, "ligand's_intrinsic_charge_e": -0.47}, {"ligand": "NMe2", "count": 3, "distances_Å": {"Zr–N": 2.033}, "bond_order": 1.0, "relaxed_force_constant_N_per_m": 291, "ligand's_intrinsic_charge_e": -0.3}], "angles_degrees": {"C–Zr–N": [105, 107, 111], "N–Zr–N": [110, 111, 112]}, "centre's_charge_e": {"intrinsic": 1.37, "Bader": 2.33}, "dipole_moment_D": 2.12, "highest_filled_level_eV": -6.04, "orbital_gap_eV": 5.68, "zero_point_energy_kJ_per_mol": 997.6, "entropy_at_298_K_J_per_mol_K": 710, "strongest_harmonic_infrared_bands_[cm⁻¹,km/mol]": [[905, 348], [979, 350], [1292, 162], [2968, 564], [3006, 271]], "atoms_Å": "Zr 0.000 0.000 0.000; C -1.231 2.592 2.782; Si 0.089 1.375 3.348; C -0.283 0.940 5.142; C 1.762 2.234 3.311; C 0.119 -0.127 2.261; H -1.045 2.922 1.757; H -1.251 3.477 3.424; H -2.225 2.140 2.818; H -0.295 1.829 5.777; H -1.258 0.453 5.231; H 0.467 0.252 5.540; H 2.013 2.592 2.311; H 1.773 3.093 3.985; H 2.553 1.551 3.630; H 1.008 -0.721 2.515; H -0.750 -0.755 2.512; C 2.609 -0.941 -1.604; N 1.478 -1.177 -0.750; C 1.406 -2.535 -0.269; H 2.624 0.095 -1.946; H 3.560 -1.141 -1.089; H 2.585 -1.583 -2.496; H 2.291 -2.814 0.320; H 1.310 -3.260 -1.091; H 0.535 -2.675 0.385; C 1.484 2.521 -0.477; N 0.179 1.928 -0.636; C -0.769 2.832 -1.228; H 2.184 1.815 -0.012; H 1.919 2.821 -1.441; H 1.457 3.413 0.165; H -1.741 2.349 -1.346; H -0.913 3.733 -0.614; H -0.441 3.168 -2.222; C -2.910 0.012 0.121; N -1.831 -0.737 -0.475; C -2.279 -1.891 -1.204; H -2.528 0.877 0.679; H -3.609 0.402 -0.633; H -3.490 -0.593 0.833; H -2.944 -1.615 -2.034; H -2.836 -2.590 -0.562; H -1.429 -2.430 -1.627"}}, {"species": "Zr(NMe2)3", "name": "tris(dimethylamido)zirconium", "formula": "C6H18N3Zr", "spin": "doublet", "⟨S²⟩_in_ωB97M-V": 0.752, "starts_relaxed": {"by the learned potential": 32, "by DFT, until clearly higher": 1}, "in_PBE0-D3(BJ)": {"bonds_to_the_centre": [{"ligand": "NMe2", "count": 3, "distances_Å": {"Zr–N": 2.038}, "bond_order": 1.01, "relaxed_force_constant_N_per_m": 280, "ligand's_intrinsic_charge_e": -0.32}], "angles_degrees": {"N–Zr–N": [120]}, "centre's_charge_e": {"intrinsic": 0.97, "Bader": 1.82}, "centre's_intrinsic_spin_population": 1.06, "dipole_moment_D": 0.15, "highest_filled_level_eV": -3.89, "orbital_gap_eV": 3.01, "zero_point_energy_kJ_per_mol": 639.4, "entropy_at_298_K_J_per_mol_K": 526, "strongest_harmonic_infrared_bands_[cm⁻¹,km/mol]": [[549, 135], [982, 383], [1288, 153], [2968, 727], [3006, 228]], "atoms_Å": "Zr 0.000 0.000 0.000; C 1.768 2.464 -0.883; N 0.737 1.900 -0.054; C 0.171 2.877 0.843; H 2.158 1.722 -1.584; H 1.389 3.305 -1.481; H 2.613 2.841 -0.289; H 0.935 3.313 1.503; H -0.584 2.424 1.495; H -0.311 3.705 0.303; C -2.217 -1.719 1.071; N -1.838 -0.353 0.808; C -2.877 0.574 1.168; H -1.401 -2.409 0.830; H -3.095 -2.025 0.484; H -2.457 -1.877 2.132; H -3.108 0.536 2.243; H -2.591 1.600 0.924; H -3.810 0.362 0.627; C 2.380 -1.300 -1.291; N 0.989 -1.499 -0.965; C 0.509 -2.780 -1.409; H 2.557 -1.315 -2.376; H 3.017 -2.074 -0.840; H 2.740 -0.338 -0.911; H -0.555 -2.899 -1.192; H 0.632 -2.901 -2.495; H 1.046 -3.610 -0.926"}}, {"species": "CH2SiMe3", "name": "trimethylsilylmethyl radical", "formula": "C4H11Si", "smiles": "[CH2][Si](C)(C)C", "spin": "doublet", "⟨S²⟩_in_ωB97M-V": 0.753}], "run_times": ["search over shapes, conformers and spins, with the learned potential OrbMol-v2, 3 runs (16 to 44 atoms): 24 to 972 s each on 4 vCPUs (AMD EPYC).", "PBE0-D3(BJ) relaxations and vibrations, in the DFT code, 2 runs (28 to 44 atoms): 262 to 1,197 s each on 16 vCPUs (AMD EPYC).", "single points in four functionals, with PBE0's charges and bond orders, in the DFT code, 2 runs (28 to 44 atoms): 202 to 443 s each on 16 vCPUs (AMD EPYC).", "PBE0-D3(BJ) relaxations and vibrations, in the DFT code (16 atoms): 125 s on 4 vCPUs (AMD EPYC).", "single points in four functionals, with PBE0's charges and bond orders, in the DFT code (16 atoms): 114 s on 4 vCPUs (AMD EPYC).", "PBE0 single points without and with spin–orbit coupling, in the DFT code (44 atoms): 46 s on 16 vCPUs (AMD EPYC).", "CCSD(T) in a triple-zeta basis, and MP2 in a quadruple-zeta one, in the DFT code, 2 runs (28 to 44 atoms): 113 to 202 s each on one H200.", "PBE0 single points without and with spin–orbit coupling, in the DFT code (28 atoms): 133 s on 8 vCPUs (AMD EPYC).", "PBE0 single points without and with spin–orbit coupling, in the DFT code (16 atoms): 94 s on 4 vCPUs (AMD EPYC).", "CCSD(T) in a triple-zeta basis, and MP2 in a quadruple-zeta one, in the DFT code (16 atoms): 222 s on 16 vCPUs (AMD EPYC).", "PBE0-D3(BJ) single points of the two unrelaxed fragments, in the DFT code (28 atoms): 22 s on 16 vCPUs (AMD EPYC)."]}